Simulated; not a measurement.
{"formula": "Mg2PdCu", "space_group": "P4/mmm", "property": "plasma frequency and Fermi velocity", "method": {"name": "r²SCAN", "program": "The DFT code and BoltzTraP2 26.3.1", "known_error": "In our tests on 28 metals, its plasma frequencies missed the measured ones by 13% in the median and were mostly too high, most of all in the magnets Fe and FeSn, at 1.7 and 2.6 times the measured."}, "notes": ["BoltzTraP2 interpolated the bands from 756 irreducible k-points. The sums over the Fermi surface are at 300 K, without spin–orbit coupling. The plasma frequency is Drude's, unscreened. All electrons are taken to have one mean free path λ, which isn't calculated. Correlations that make electrons heavier are left out."], "values": {"plasma_frequency_eV": 7.8, "rms_fermi_velocity_1e5_m_per_s": 10.3, "resistivity_times_mean_free_path_1e-16_ohm_m2": 8.61, "lowest_plasma_frequency_eV": 7.48, "highest_plasma_frequency_eV": 7.96, "resistivity_times_mean_free_path_along_best_axis_1e-16_ohm_m2": 8.55, "resistivity_times_mean_free_path_along_worst_axis_1e-16_ohm_m2": 8.64}, "structure": {"cell": {"a": 4.438, "c": 3.15}, "sites": [["Mg", "2e", 0, 0.5, 0.5], ["Pd", "1a", 0, 0, 0], ["Cu", "1c", 0.5, 0.5, 0]], "relaxed_in": "r²SCAN", "starting_structure": "a calculated one from the Alexandria database"}, "ground_state": {"method": "r²SCAN", "program": "dft", "energy_above_hull_meV_per_atom": 36, "magnetic_order": "none"}, "notes_on_the_results": {"notes": ["The plasma frequency is 7.96 eV in the ab plane and 7.48 along c, with a root mean square of 7.80. On their own k-mesh, these sums have 0.34 states per eV and atom at the Fermi level.", "The resistivity times λ is 8.64 × 10⁻¹⁶ Ω m² in the ab plane and 8.55 along c, with a harmonic mean of 8.61."]}, "run_times": {"this_property": ["r²SCAN single point with band energies, 5 runs (4 atoms, 686 k-points): from 12 s (bands at 125 k-points) to 24 s (bands at 320 k-points) on 4 vCPUs (Intel Xeon), summing to 80 s.", "BoltzTraP2, band interpolation and Boltzmann transport, 3 runs (4 atoms, 3 bands): from 7 s (125 irreducible k-points) to 11 s (756 irreducible k-points) on 4 vCPUs (AMD EPYC), summing to 26 s.", "Together these used 7.1 vCPU-minutes."]}}